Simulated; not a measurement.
{"property": "migration barrier of a dopant or an impurity", "host": "GeO2", "host_structure": "α-quartz", "guest": "Zr", "defect": "interstitial Zr", "charge": 2, "unpaired_electrons": 0, "choice_of_charge": "A rough first look in r²SCAN tried the charges +4, +3 and +2. This one was taken as the lowest of those over part of the gap. It needn't be the stable one at a given Fermi level.", "definition": "The highest point of the lowest path that was found on which the guest can travel without end in at least one direction, counted from the defect's lowest form (a form is a relaxed local minimum), at a fixed charge and spin. As for diffusion in equilibrium, the path needn't pass through that form, though a guest that starts there has to get out of it first. The guest may take a host atom's site while that atom stays beside it (within 3.3 Å for the lowest form, unless the path has a lower one, and about 4.7 Å on the way, or 0.3 Å more in the larger cell). It leaves out the energy to form the defect, and any trapping at others.", "method": "Plane-wave PAW DFT in our DFT code, on the host's r²SCAN lattice, with the supercell fixed and all atoms free. Forms were relaxed from many starts and joined by climbing-image elastic bands, in r²SCAN at 420 eV, in 72 sites with one mean-value k-point. The search then went on from its low forms and hops in 243 sites with the Γ point. In all it took 320 relaxations and 303 bands in r²SCAN. r²SCAN's barrier is from single points on the deciding structures, at 520 eV with one mean-value k-point. This spin's search had no spin polarisation, but single points showed that the saddle that is highest as a closed shell is lower once opposite spins may part. So the path's hops were relaxed again with spin polarisation and no net moment (broken symmetry), from the highest down, until the one that sets the barrier had been. Each kept its ends fixed, and began from the triplet's moments with those on one side reversed. Such a state mixes the singlet with higher spins, and the barrier has no spin projection. The HSE06 runs that are listed aren't used. A charged cell has a uniform background, and no correction, which would nearly cancel in a barrier. There is no zero-point, thermal, spin–orbit or added dispersion term.", "known_errors": "Against measured barriers of interstitials, r²SCAN missed 13 in covalent semiconductors, mostly silicon, by 0.11 eV on average (at worst 0.75 too low); 5 of H, Li and He in TiO₂, SnO₂ and In₂O₃ by 0.42 eV on average (at worst 1.15 too low); and 10 loosely measured ones, most in nitrides, by 0.43 eV on average (at worst 1.15 too low). HSE06 did about as well. None was of a halogen or in HfO₂, ZrO₂ or Al₂O₃, and a measured barrier can include trapping or be along a harder direction. The search can miss a lower form or path. A second one, with other random starts and twice the effort, moved 3 of 97 barriers by over 0.1 eV. VASP, on the same structures, came within 0.02 eV of 18 r²SCAN barriers of closed-shell defects in hosts with a gap, on average, and 0.11 at worst. None of those checks was of a broken-symmetry barrier, which needn't be nearer the truth than the closed shell's.", "doubts": ["Some of these results are doubtful; see the notes after them."], "migration_barrier_eV": {"r2SCAN": 2.1, "HSE06": null}, "r2SCAN_barrier_is_for_travel": "at least along [0 0 1], and perhaps in more directions, which were calculated only with closed shells", "why_null": {"HSE06": "HSE06 was run only as a closed shell, which in r²SCAN isn't the lowest electronic state at one or more of this path's saddles."}, "directions": null, "path": {"about": "Structures and energies here are r²SCAN's as relaxed, before the final single points, and energies count from form A. A letter stands for all of a form's copies by symmetry, and a hop may be taken either way. Up to five of the lowest forms are listed, with those on the path. Other atoms than those named may lie well off their sites. A hop with an expectation of S² was relaxed with spin polarisation, but for its ends, which keep the closed shell's structures, so that their energies are upper bounds. The forms and any other hops are closed shells. Apart from form A they may be too high for that reason, and so can't be ranked against the spin-polarised hops. The record's other entries that were calculated only with closed shells, such as its directions, are null.", "forms": {"A": {"r2SCAN_energy_eV": 0.0, "is": "Zr between the sites, with a displaced Ge atom 3.2 Å from it. Nearest to the guest are 5 O at 1.88 to 2.31 Å."}, "B": {"r2SCAN_energy_eV": 0.39, "is": "Zr between the sites, with a displaced Ge atom 3.5 Å from it. Nearest to the guest are 3 O at 1.92 to 2.01 Å and 2 O at 2.22 to 2.34 Å."}, "C": {"r2SCAN_energy_eV": 0.39, "is": "Zr between the sites. Nearest to the guest are 5 O at 1.88 to 2.30 Å."}, "D": {"r2SCAN_energy_eV": 0.71, "is": "Zr 0.7 Å from a site of Ge, with a displaced Ge atom 3.1 Å from it. Nearest to the guest are 4 O at 1.91 to 2.24 Å."}, "E": {"r2SCAN_energy_eV": 0.91, "is": "Zr between the sites. Nearest to the guest are 6 O at 1.94 to 2.29 Å."}, "F": {"r2SCAN_energy_eV": 1.03, "is": "Zr between the sites, with a displaced Ge atom 2.8 Å from it. Nearest to the guest are 4 O at 1.93 to 2.16 Å and 1 O at 2.37 Å."}}, "hops": [{"hop": 1, "between": ["A", "B"], "largest_moves": "Ge by 1.7 Å, Ge by 1.6 Å and Zr by 1.2 Å", "r2SCAN_energies_along_it_eV": [0.0, 1.22, 1.12, 1.68, 2.07, 1.61, 0.56, 0.39], "is_the_highest": true, "its_moments_or_occupations_change_on_the_way": true, "expectation_of_S_squared_at_its_saddle": 0.46}, {"hop": 2, "between": ["B", "A"], "largest_moves": "Zr by 2.0 Å", "r2SCAN_energies_along_it_eV": [0.39, 0.42, 0.48, 0.73, 1.1, 0.54, 0.1, 0.0]}], "a_sequence_of_hops_that_repeats": [1, 2], "at_the_highest_saddle": "Nearest to the guest are 3 O at 1.91 to 2.07 Å and 2 O at 2.29 to 2.31 Å."}, "other_spins_with_energies_over_this_lowest_form": [{"unpaired_electrons": 2, "lowest_form_eV": {"r2SCAN_in_the_smaller_cell": 1.76}, "top_of_its_path_eV": {"r2SCAN_in_the_smaller_cell": 2.98}}], "r2SCAN_as_relaxed_by_sites_in_the_supercell_eV": {"243": 2.07}, "structures": {"about": "The cells are the host's r²SCAN ones. The atoms are those within 4.5 Å of the guest, in Å from it, as r²SCAN relaxed them. The saddle needn't lie beside the lowest form.", "space_group": "P3_121 (152)", "conventional_cell_ang": [[4.986, 0.0, 0.0], [-2.493, 4.318, 0.0], [0.0, 0.0, 5.677]], "supercell_ang": [[-7.48, 12.955, 0.0], [-7.48, -12.955, 0.0], [0.0, 8.637, 17.032]], "lowest_form": ["Zr 0.00 0.00 0.00", "O -0.91 -0.43 -1.59", "O -1.32 1.41 0.53", "O 1.22 1.59 -0.29", "O -1.10 -1.17 1.49", "O 0.92 -2.10 0.27", "O 1.81 0.56 2.05", "Ge -0.58 -2.82 1.00", "Ge -0.29 3.15 -0.38", "Ge 2.30 1.97 1.08", "O 1.86 -1.67 -2.23", "O -0.61 2.70 -2.12", "Ge -3.01 1.60 0.98", "Ge -2.06 -0.66 -2.90", "Ge 2.02 -2.87 -0.99", "Ge -2.13 -0.66 2.92", "O -1.41 -3.38 -0.40", "O 1.95 0.84 -3.35", "O -3.79 1.07 -0.47", "O -3.25 0.53 2.34", "Ge 2.90 -0.62 2.83", "O -0.50 2.46 3.26", "Ge 2.98 -0.46 -2.86", "O 3.91 -0.08 -1.42", "O -1.00 -0.14 4.13", "O 1.76 3.47 1.74", "O 1.89 -1.95 3.30", "O 3.94 -0.97 1.46", "O -3.11 -1.93 -2.34", "Ge -3.03 -3.01 -0.97", "O 3.91 2.10 0.49", "O -3.80 -2.30 0.43", "O -0.56 -3.72 2.44"], "highest_saddle": ["Zr 0.00 0.00 0.00", "O -0.71 0.41 -1.72", "O 1.57 -1.12 0.08", "O -1.07 -0.43 1.72", "O 1.35 1.83 -0.26", "O -1.10 -2.00 -0.32", "O -1.02 2.24 0.54", "Ge -1.45 -2.39 1.56", "Ge 0.15 3.23 -0.43", "Ge 2.43 -2.14 -1.05", "O 2.25 1.36 2.37", "Ge -1.79 0.13 -3.06", "O 0.12 -2.78 2.25", "Ge -2.70 -2.11 -1.10", "Ge 2.49 2.40 1.02", "Ge -1.96 0.26 3.10", "O 2.37 -1.23 -2.54", "Ge -2.75 2.43 0.97", "O -3.59 -1.48 0.29", "O -0.28 3.31 -2.13", "O -3.50 1.79 -0.45", "O -2.89 -1.13 -2.51", "O -2.98 1.48 2.42", "O 2.29 -1.23 3.37", "O 1.68 -3.67 -1.42", "O 2.26 1.48 -3.38", "O 1.50 3.87 1.31", "O -0.25 -2.79 -3.37", "O -0.78 0.61 4.31", "Ge 3.34 0.06 2.90", "Ge 3.32 0.17 -2.95", "O 4.19 0.57 -1.47"]}, "notes_on_the_results": {"doubts": ["The path was chosen, and its forms were relaxed, as closed shells. Only its highest hops were then relaxed with spin polarisation, so another path could be lower."]}, "warnings_in_any_run_including_those_set_aside": {"cutoff_below_recommended": "The cutoff of 420 eV is below the recommended 500 eV.", "changed_orbitals": "An atom's p, d or f electrons moved to other orbitals or atoms between two SCF runs.", "lost_moment": "An atom or the cell lost its initial magnetic moment.", "changed_spin": "The magnetic moment of an atom or the cell changed by 0.1 Bohr magnetons between two SCF runs.", "neb_end_point": "The last end point is at least 0.128 eV higher than another geometry on the same side of the energy maximum, so the barrier from this end point is underestimated.", "neb_electronic_states": "The barrier may be based on energies from two different electronic states.", "barrier_in_doubt": "The path is highest at an end point, so it has no barrier, to the accuracy of force_tolerance.", "excitonic_instability": "This calculation may have missed a lower-energy state that has a band gap or unpaired electrons.", "gap_may_close": "The band gap may be spurious or overestimated because this calculation uses exact exchange with too few k-points."}, "run_times": ["a first look at one charge, with several r²SCAN relaxations side by side, in our DFT code (73 atoms): 400 s on 16 vCPUs (AMD EPYC).", "a stretch of the search, which is many r²SCAN relaxations and elastic bands, in our DFT code, 10 runs (73 to 244 atoms): 2,366 to 6,933 s each on 16 vCPUs (AMD EPYC).", "r²SCAN single point, in our DFT code, 6 runs (73 atoms): 7 to 18 s each on 16 vCPUs (AMD EPYC).", "r²SCAN single point, at the higher cutoff and on the finer mesh, in our DFT code, 3 runs (244 atoms): 65 to 106 s each on 16 vCPUs (AMD EPYC).", "relaxations in r²SCAN and then in HSE06, in our DFT code (73 atoms): 77 s on 16 vCPUs (AMD EPYC).", "elastic bands in r²SCAN and then in HSE06, with their ends' relaxations, in our DFT code, 2 runs (73 atoms): 523 to 663 s each on 16 vCPUs (AMD EPYC).", "HSE06 single point, in our DFT code (73 atoms): 51 s on 16 vCPUs (AMD EPYC).", "r²SCAN single points that test a closed shell against spin-polarised states, in our DFT code, 2 runs (73 to 244 atoms): 51 to 305 s each on 16 vCPUs (AMD EPYC).", "r²SCAN elastic band with opposite spins free to part, with its single points, in our DFT code (244 atoms): 2,048 s on 16 vCPUs (Intel Xeon).", "r²SCAN and HSE06 single points that test a closed shell against spin-polarised states, in our DFT code (73 atoms): 172 s on 16 vCPUs (AMD EPYC)."]}